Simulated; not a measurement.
{"formula": "K2SnF6", "space_group": "P-3m1", "property": "spin–orbit splittings at the band edges", "method": {"name": "r²SCAN with spin–orbit coupling", "program": "dft", "known_error": "In our tests on 11 semiconductors with no atom heavier than tellurium, r²SCAN's split-off energies were typically 5% under the measured ones (in Carrier and Wei, arXiv:cond-mat/0403409), while its gaps are usually too narrow, and its spin splittings have had only one test against measurement (Sakano et al., arXiv:1205.3005)."}, "notes": ["The bands, and so the gap, were made self-consistent with spin–orbit coupling, with no atom moved.", "The crystal has an inversion, which with time reversal keeps every level twofold, so no band's spins are split.", "Coordinates of k are in the reciprocal axes of the conventional cell.", "The remaining notes are on the crystal's structure and ground state.", "The gap of a halide in r²SCAN is typically 25 to 35% too narrow, by our tests."], "caution": "The crystal's structure or ground state is in some doubt; see the notes after the results.", "values": {"r²SCAN_gap_without_the_coupling_eV": 6.43, "r²SCAN_gap_with_the_coupling_eV": 6.43, "valence_top_at": "near k = (0, 0.25, 0.33)", "conduction_bottom_at": "Γ", "valence_spin_splitting_meV": 0, "valence_spin_splitting_coefficient_α_eV_Å": 0, "conduction_spin_splitting_meV": 0, "conduction_spin_splitting_coefficient_α_eV_Å": 0}, "structure": {"cell": {"a": 5.858, "c": 4.615}, "sites": [["K", "2d", "1/3", "2/3", 0.3012], ["Sn", "1a", 0, 0, 0], ["F", "6i", 0.1631, 0.8369, 0.7669]], "relaxed_in": "r²SCAN", "starting_structure": "a calculated one from the Materials Project"}, "ground_state": {"method": "r²SCAN", "program": "dft", "energy_above_hull_meV_per_atom": 0, "magnetic_order": "none"}, "notes_on_the_results": {"notes": ["Without the coupling, neither edge is a threefold level that lies clear of the other bands, so no split-off energy is given.", "The remaining notes are on the crystal's structure and ground state.", "Learned potentials relaxed some other structures of this formula and put them higher, and DFT didn't calculate them, so one may still be lower."]}, "run_times": {"this_property": ["r²SCAN+SOC single point with band energies (9 atoms, 80 k-points, with a search for the band edges over many further k-points): 7 s on 16 vCPUs (AMD EPYC)."]}}